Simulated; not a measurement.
{"formula": "Na3Mg2OsO6", "space_group": "C2/m", "property": "band gap", "method": {"name": "HSE06, without phonons or spin–orbit coupling", "program": "dft", "known_error": "In our one test on a magnet of a 4d or 5d metal HSE06's gap was about 2 eV wider than the measured one, and in 44 magnetic insulators of 3d metals it missed by 0.7 eV on average."}, "notes": ["Whether the gap is direct is judged in the zone of the magnetic cell, which is twice as large as the crystal's primitive cell and folds its bands.", "Excitations within a partly filled d shell can absorb light far below this gap.", "Spin–orbit coupling, which is left out, may change this gap.", "The remaining notes are on the crystal's structure and ground state.", "The magnetic orders were compared without spin–orbit coupling, which is strong on Os, and can change which is lowest.", "r²SCAN can choose the wrong magnetic order, or give one to a crystal that really has none."], "caution": "The crystal's structure or ground state is in some doubt; see the notes after the results.", "values": {"band_gap_eV": 2.85, "gap_type": "indirect", "least_direct_gap_eV": 2.92, "band_gap_with_spin_orbit_eV": null}, "structure": {"cell": {"a": 5.286, "b": 9.15, "c": 5.606, "beta": 108.4}, "sites": [["Na", "2a", 0, 0, 0], ["Na", "4g", 0, 0.3299, 0], ["Mg", "4h", 0, 0.1665, 0.5], ["Os", "2d", 0, 0.5, 0.5], ["O", "4i", 0.2512, 0, 0.7022], ["O", "8j", 0.2262, 0.3415, 0.7032]], "relaxed_in": "r²SCAN", "starting_structure": "a calculated one, made by putting other elements into a structure from the Materials Project or the Crystallography Open Database and relaxing it with the learned potential PET-OMat"}, "ground_state": {"method": "r²SCAN", "program": "dft", "energy_above_hull_meV_per_atom": 0, "band_gap_eV": 1.57, "band_gap_with_spin_orbit_eV": 1.4, "magnetic_order": "antiferromagnetic"}, "notes_on_the_results": {"notes": ["HSE06 with spin–orbit coupling isn't set up here for magnets. The change that the coupling makes in r²SCAN would leave a gap of 2.67 eV, but what it does to this partly filled shell there needn't hold in HSE06.", "The remaining notes are on the crystal's structure and ground state.", "A non-collinear magnetic order, of which none was calculated, is likely to be lower."]}, "run_times": {"this_property": ["HSE06 single point with band energies (24 atoms, 36 k-points, bands at 5 k-points, spin-polarised): 38 s on 16 vCPUs (AMD EPYC)."]}}